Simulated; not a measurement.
{"formula": "Zr6SnO2F22", "space_group": "P6_3mc", "property": "band gap", "method": {"name": "HSE06, without phonons or spin–orbit coupling, but for the values that name the coupling", "program": "dft"}, "notes": ["HSE06's band edges were sought on its k-mesh, at points where the ground state's bands lie at or near their edges, and where its own levels pointed to a narrower gap. So a place that symmetry doesn't fix is usually taken from those bands, and is only rough.", "The change that spin–orbit coupling makes to the gap is from HSE06 made self-consistent with it.", "Coordinates of k are in the reciprocal axes of the conventional cell."], "structure": {"cell": {"a": 7.523, "c": 15.047}, "sites": [["Zr", "6c", 0.1717, 0.8283, 0], ["Zr", "6c", 0.18, 0.82, 0.2771], ["Sn", "2b", "1/3", "2/3", 0.6166], ["O", "2b", "1/3", "2/3", 0.3075], ["O", "2b", "1/3", "2/3", 0.9838], ["F", "2a", 0, 0, 0.4331], ["F", "6c", 0.1131, 0.8869, 0.7454], ["F", "6c", 0.1231, 0.8769, 0.5527], ["F", "6c", 0.1967, 0.8033, 0.1388], ["F", "6c", 0.4873, 0.5127, 0.5362], ["F", "6c", 0.4969, 0.5031, 0.7408], ["F", "12d", 0.0021, 0.3308, 0.3903]], "relaxed_in": "r²SCAN", "starting_structure": "a guess, made by putting other elements into another crystal's structure, and relaxing or resizing it with learned potentials"}, "values": {"band_gap_eV": 6.21, "gap_type": "indirect, but nearly direct", "valence_top_at": "H", "conduction_bottom_at": "near k = (0.5, 0, 0.39)", "least_direct_gap_eV": 6.22, "least_direct_gap_at": "near k = (0.5, 0, 0.33)", "band_gap_with_spin_orbit_eV": 6.19, "least_direct_gap_with_spin_orbit_eV": 6.2}, "ground_state": {"method": "r²SCAN", "program": "dft", "energy_above_hull_meV_per_atom": 0, "band_gap_eV": 5.17, "band_gap_with_spin_orbit_eV": 5.16, "magnetic_order": "none"}, "notes_on_the_results": {"notes": ["At their nearest, the two edges' k-points lie 0.28 Å⁻¹ apart."], "on_the_method": {"known_error": "In our tests on 19 crystals other than halides to which it gave over 6 eV, HSE06 missed the measured gap, mostly an edge of absorption, by 0.65 eV on average, and was usually too narrow."}}, "run_times": {"this_property": ["HSE06 single point with band energies, 2 runs (62 atoms, 18 k-points): 72 s (bands at 2 k-points) and 1.7 min (bands at 4 k-points) on 32 vCPUs (AMD EPYC).", "HSE06+SOC single point with band energies (62 atoms, 18 k-points, bands at 2 k-points): 12 min on 32 vCPUs (AMD EPYC).", "Together these used 8.2 vCPU-hours."]}}